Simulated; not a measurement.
{"material": "amorphous SiO₂/largely crystalline HfO₂ with an oxide layer of 75% Ti and 25% Ga", "family": "dipole layers between amorphous silica and largely crystalline hafnia", "design": {"dopant": "Ga", "codopant": "Ti", "share": 75}, "added_cations_1e14_per_cm2": {"Ga": 1.81, "Ti": 5.44}, "method": "Learned potentials made this structure. NEP89 quenched the two films, and PET-MAD relaxed them, and then, with every mass set to 25 u, melted the middle of the stack at 5000 K, held it at 3200 K for 4.5 ps, cooled it to 1400 K in 9 ps and then to 100 K, and relaxed it. r²SCAN at 500 eV (PAW, Γ point, dipole correction) then relaxed it for up to 12 steps, towards 0.12 eV/Å. Atoms tagged 0 stayed where the potentials put them, and those tagged 2 moved as one body. The undoped stacks' and crystalline oxides' values were calculated beforehand in the DFT code, with the same PAW files. A threshold shift is the vacuum step of a blank, which is the same stack with a layer of HfO₂, less this stack's.", "check_against_measurements": "This method missed its check: for six elements, differences between mean shifts were 0.32 V off, where 0.25 was allowed and predicting no change gives 0.44. That supports a large change's direction, and not its size. The other quantities are unchecked. No measured shift was compared for Ga. Measured with Ti alone, in other stacks: about +0.25 V for 1 nm of its oxide (Maeng et al., Applied Physics Letters 96, 082905, 2010).", "limits": "There is no silicon channel, gate metal or fixed charge, and the layer was put at the interface by hand. The potentials have no explicit long-range electrostatics. PET-MAD's energies favour large dipoles more than r²SCAN's do, so it probably exaggerates differences between layers. The slab's free faces can set its gap. The melt's height is fixed by an assumed volume for each oxide, which the added thickness mostly repeats.", "note": "This is one small glass. Its step scatters from glass to glass by 0.6 to 1.2 V, depending on the layer, so only the mean of many is a prediction. A state's shares are as the DFT code divides it among the atoms, and another division would give other shares.", "zero_of_the_shifts": "The blank only adds HfO₂ to HfO₂, which should shift nothing, yet its vacuum step lies 0.26 ± 0.05 V from that of the stack with no layer, for an unknown cause. So the zero of these shifts is unsure by about that much, and those from the blank were mostly more negative than the measured ones.", "threshold_shift_of_all_cells_V": {"mean": 0.003, "standard_error": 0.065, "cells": 126, "mean_from_the_stack_with_no_layer": 0.259}, "r2SCAN": {"vacuum_step_hafnia_less_silica_eV": -2.035, "slab_gap_eV": 2.816, "highest_filled_state_shares": {"O": 0.95, "Si": 0.03, "Hf": 0.0, "Ti": 0.0, "Ga": 0.01}, "lowest_empty_state_shares": {"O": 0.21, "Si": 0.0, "Hf": 0.02, "Ti": 0.76, "Ga": 0.0}, "threshold_shift_V": 0.62, "largest_force_left_eV_per_angstrom": 0.108, "dopants": {"Ga": {"effective_coordination_number": 3.92, "oxygen_bond_angstrom": 1.843, "share_of_its_oxygens_on_Si": 0.5, "share_of_its_oxygens_on_Hf": 0.5}, "Ti": {"effective_coordination_number": 4.43, "oxygen_bond_angstrom": 1.868, "share_of_its_oxygens_on_Si": 0.19, "share_of_its_oxygens_on_Hf": 0.62}}, "Si_O_Si_bridges": 43, "oxygens_on_one_Si": 10, "O_O_bonds": 0}, "structure_from_the_learned_potentials": {"cell_angstrom": [10.5, 10.5, 29.0], "elements": "O O O O O Si Si O Si Si Si O Si Si O O O Si O Si Si O O Si Si Si O O O O O Si O O O O O O O O Si O O O Si O O O O O O O O Si O O O Si Si O Si Si Si O Si O Si O O O O O Hf O O O Hf O Hf O O O O O O O Hf O O O Hf Hf O O O O Hf O O O O O O Hf Hf O Hf O Hf O O Hf O O Hf Hf O O Hf O Hf O Hf O Hf O Hf O O Hf O Hf O O Hf O O O O O O O Hf Hf Ti O O Ga O Ti O Ti Ga O O O Ti Ti O O Ti O O O O O O", "tags": "10101100000011110010110100110001001100111010000101011100101101001011011021122222121211221221222121211111111222211122211221121112221212122121121111111111111111111111111", "positions_angstrom": [[9.432, 7.415, 10.559], [6.463, 9.793, 5.372], [8.328, 4.522, 14.833], [7.145, 3.904, 5.753], [6.528, 3.577, 12.175], [9.24, 0.833, 9.085], [5.062, 9.721, 6.21], [4.737, 3.018, 6.296], [2.286, 0.317, 6.29], [1.471, 7.931, 7.559], [6.609, 5.971, 8.646], [3.157, 4.156, 8.026], [3.311, 6.055, 11.715], [9.143, 6.027, 11.332], [1.102, 8.151, 9.14], [5.376, 1.357, 13.627], [5.326, 6.929, 8.271], [5.747, 4.28, 6.488], [3.318, 7.624, 11.496], [3.699, 2.698, 7.486], [0.019, 8.64, 10.278], [4.585, 2.08, 11.299], [3.79, 0.089, 5.654], [5.914, 2.07, 12.179], [8.681, 3.822, 6.321], [6.807, 9.943, 8.64], [9.658, 9.954, 9.821], [5.571, 9.49, 12.546], [4.597, 8.189, 6.101], [6.177, 4.528, 8.039], [0.676, 4.201, 8.665], [3.64, 1.607, 10.06], [8.748, 3.639, 7.941], [8.982, 10.395, 5.433], [10.209, 5.862, 12.543], [6.689, 5.683, 10.203], [1.889, 9.407, 7.002], [8.011, 6.479, 7.925], [9.701, 2.194, 9.856], [7.616, 0.849, 8.905], [2.188, 4.124, 9.349], [4.516, 2.015, 8.705], [2.964, 1.952, 17.642], [9.978, 0.842, 7.649], [9.97, 1.032, 6.034], [5.452, 10.163, 7.75], [8.366, 7.775, 5.61], [2.365, 2.654, 10.046], [2.732, 6.909, 7.307], [0.842, 9.038, 11.584], [0.962, 0.732, 5.426], [2.849, 6.94, 15.181], [3.212, 0.075, 10.24], [2.184, 5.562, 14.616], [9.45, 2.54, 5.674], [2.49, 1.681, 7.164], [7.763, 5.899, 12.32], [7.912, 9.303, 5.951], [6.915, 9.864, 11.69], [6.7, 9.301, 10.154], [9.066, 6.73, 6.665], [6.393, 5.156, 11.712], [4.341, 6.862, 6.961], [4.889, 5.607, 6.056], [4.602, 10.363, 13.522], [9.337, 5.275, 5.983], [9.726, 3.695, 9.224], [7.026, 1.0, 11.667], [0.046, 7.358, 6.995], [2.641, 5.263, 10.422], [9.23, 4.748, 10.351], [7.828, 9.237, 7.585], [9.635, 9.456, 22.088], [1.573, 5.827, 19.773], [3.986, 4.353, 18.104], [0.248, 0.706, 21.808], [6.967, 7.706, 23.179], [5.815, 2.456, 23.618], [4.376, 2.454, 22.098], [3.007, 9.447, 23.56], [9.475, 9.314, 19.769], [0.563, 5.956, 23.624], [9.393, 5.986, 19.967], [5.816, 5.959, 23.618], [6.406, 4.204, 18.041], [9.238, 2.547, 19.962], [6.968, 4.206, 23.184], [3.006, 5.951, 23.572], [4.087, 9.398, 19.922], [0.249, 4.204, 21.811], [9.633, 2.456, 22.09], [2.664, 7.667, 19.476], [2.97, 0.704, 21.613], [5.496, 4.204, 21.802], [3.007, 2.446, 23.577], [4.68, 9.92, 15.13], [9.634, 5.956, 22.087], [1.504, 2.381, 19.924], [0.564, 2.453, 23.628], [8.162, 0.656, 14.786], [4.113, 2.36, 19.948], [1.625, 9.538, 19.356], [8.815, 4.762, 17.757], [5.133, 2.552, 18.136], [0.032, 5.806, 18.329], [1.161, 4.154, 17.843], [0.203, 9.199, 17.811], [5.497, 7.702, 21.792], [4.378, 5.952, 22.097], [2.973, 7.692, 21.612], [8.254, 2.46, 23.556], [7.982, 7.794, 19.561], [3.923, 7.68, 17.77], [4.148, 6.177, 19.943], [1.716, 7.701, 23.197], [1.714, 4.201, 23.204], [8.223, 4.206, 21.599], [8.806, 7.361, 14.906], [5.36, 6.001, 18.304], [8.223, 0.71, 21.599], [6.964, 0.707, 23.181], [6.829, 2.189, 19.303], [2.571, 0.856, 19.518], [8.255, 9.457, 23.548], [2.549, 4.057, 19.549], [5.127, 0.386, 17.674], [8.372, 0.749, 19.359], [2.971, 4.194, 21.62], [0.565, 9.454, 23.625], [4.38, 9.452, 22.09], [6.551, 6.049, 16.353], [1.716, 0.702, 23.199], [0.623, 2.008, 15.787], [0.251, 7.707, 21.803], [7.916, 4.075, 19.511], [5.816, 9.456, 23.611], [8.255, 5.96, 23.551], [10.171, 0.691, 18.04], [8.226, 7.704, 21.596], [8.147, 9.299, 12.624], [7.01, 9.633, 19.865], [5.494, 0.706, 21.796], [6.411, 0.548, 15.978], [3.323, 8.595, 16.07], [7.595, 7.461, 16.43], [8.623, 2.564, 16.651], [7.758, 0.257, 17.425], [5.544, 9.512, 18.812], [9.88, 9.661, 15.838], [8.558, 9.372, 14.438], [6.455, 7.966, 18.041], [9.476, 5.773, 14.194], [2.636, 9.328, 11.496], [4.88, 5.587, 12.03], [7.036, 8.97, 15.469], [0.579, 5.603, 15.049], [9.603, 1.067, 16.291], [7.592, 3.95, 16.396], [1.187, 7.401, 17.933], [3.09, 10.148, 13.114], [1.89, 3.03, 16.556], [6.062, 2.52, 16.231], [2.674, 4.18, 15.366], [1.878, 9.624, 16.683], [9.082, 7.563, 17.739], [2.5, 5.51, 13.04], [6.858, 6.003, 19.673]]}, "structure_after_r2SCAN": {"cell_angstrom": [10.5, 10.5, 29.0], "elements": "O O O O O Si Si O Si Si Si O Si Si O O O Si O Si Si O O Si Si Si O O O O O Si O O O O O O O O Si O O O Si O O O O O O O O Si O O O Si Si O Si Si Si O Si O Si O O O O O Hf O O O Hf O Hf O O O O O O O Hf O O O Hf Hf O O O O Hf O O O O O O Hf Hf O Hf O Hf O O Hf O O Hf Hf O O Hf O Hf O Hf O Hf O Hf O O Hf O Hf O O Hf O O O O O O O Hf Hf Ti O O Ga O Ti O Ti Ga O O O Ti Ti O O Ti O O O O O O", "tags": "10101100000011110010110100110001001100111010000101011100101101001011011021122222121211221221222121211111111222211122211221121112221212122121121111111111111111111111111", "positions_angstrom": [[9.444, 7.506, 10.482], [6.463, 9.793, 5.372], [8.529, 4.88, 14.566], [7.145, 3.904, 5.753], [6.613, 3.709, 12.188], [9.25, 0.866, 9.082], [5.062, 9.721, 6.21], [4.737, 3.018, 6.296], [2.286, 0.317, 6.29], [1.471, 7.931, 7.559], [6.609, 5.971, 8.646], [3.157, 4.156, 8.026], [3.378, 6.165, 11.584], [9.156, 6.122, 11.253], [1.136, 8.189, 9.14], [5.485, 1.483, 13.562], [5.326, 6.929, 8.271], [5.747, 4.28, 6.488], [3.446, 7.727, 11.333], [3.699, 2.698, 7.486], [0.069, 8.701, 10.272], [4.604, 2.294, 11.296], [3.79, 0.089, 5.654], [5.968, 2.226, 12.11], [8.681, 3.822, 6.321], [6.807, 9.943, 8.64], [9.725, 10.026, 9.843], [5.727, 9.593, 12.532], [4.597, 8.189, 6.101], [6.177, 4.528, 8.039], [0.676, 4.201, 8.665], [3.666, 1.708, 10.096], [8.748, 3.639, 7.941], [8.982, 10.395, 5.433], [10.302, 6.012, 12.405], [6.7, 5.688, 10.182], [1.889, 9.407, 7.002], [8.011, 6.479, 7.925], [9.694, 2.228, 9.863], [7.628, 0.85, 8.894], [2.19, 4.163, 9.332], [4.516, 2.015, 8.705], [3.235, 2.402, 17.372], [9.978, 0.842, 7.649], [9.97, 1.032, 6.034], [5.452, 10.163, 7.75], [8.366, 7.775, 5.61], [2.369, 2.715, 10.067], [2.732, 6.909, 7.307], [0.903, 9.061, 11.601], [0.962, 0.732, 5.426], [3.018, 7.238, 14.933], [3.29, 0.183, 10.388], [2.35, 5.853, 14.459], [9.45, 2.54, 5.674], [2.49, 1.681, 7.164], [7.792, 6.086, 12.239], [7.912, 9.303, 5.951], [7.008, 10.004, 11.605], [6.715, 9.32, 10.144], [9.066, 6.73, 6.665], [6.439, 5.275, 11.713], [4.341, 6.862, 6.961], [4.889, 5.607, 6.056], [4.775, 10.45, 13.509], [9.337, 5.275, 5.983], [9.721, 3.721, 9.22], [7.012, 1.14, 11.522], [0.046, 7.358, 6.995], [2.689, 5.35, 10.327], [9.233, 4.802, 10.328], [7.828, 9.237, 7.585], [9.947, 9.964, 21.769], [1.875, 6.311, 19.43], [4.266, 4.843, 17.825], [0.56, 1.214, 21.49], [7.279, 8.214, 22.86], [6.127, 2.964, 23.299], [4.688, 2.962, 21.78], [3.319, 9.955, 23.242], [9.764, 9.807, 19.472], [0.875, 6.464, 23.305], [9.708, 6.465, 19.641], [6.128, 6.467, 23.299], [6.682, 4.689, 17.768], [9.544, 3.063, 19.647], [7.28, 4.714, 22.865], [3.318, 6.459, 23.253], [4.377, 9.91, 19.604], [0.561, 4.712, 21.493], [9.945, 2.964, 21.772], [2.938, 8.134, 19.171], [3.282, 1.212, 21.294], [5.808, 4.712, 21.484], [3.319, 2.954, 23.258], [4.957, 10.133, 15.118], [9.946, 6.464, 21.768], [1.805, 2.833, 19.644], [0.876, 2.961, 23.309], [8.446, 1.106, 14.512], [4.407, 2.858, 19.644], [1.896, 9.992, 19.122], [9.086, 5.282, 17.435], [5.425, 3.042, 17.858], [0.331, 6.272, 17.982], [1.42, 4.571, 17.578], [0.458, 9.698, 17.57], [5.809, 8.21, 21.474], [4.69, 6.46, 21.779], [3.285, 8.2, 21.294], [8.566, 2.968, 23.237], [8.253, 8.297, 19.255], [4.156, 8.115, 17.459], [4.458, 6.694, 19.65], [2.028, 8.209, 22.879], [2.026, 4.709, 22.885], [8.535, 4.714, 21.28], [9.078, 7.77, 14.667], [5.628, 6.491, 18.002], [8.535, 1.218, 21.28], [7.276, 1.215, 22.863], [7.134, 2.69, 19.008], [2.863, 1.303, 19.213], [8.567, 9.965, 23.23], [2.823, 4.509, 19.243], [5.446, 0.932, 17.425], [8.665, 1.264, 19.054], [3.283, 4.702, 21.301], [0.877, 9.962, 23.306], [4.692, 9.96, 21.771], [6.807, 6.517, 16.078], [2.028, 1.21, 22.881], [0.86, 2.404, 15.458], [0.563, 8.215, 21.485], [8.232, 4.591, 19.198], [6.128, 9.964, 23.293], [8.567, 6.468, 23.232], [10.45, 1.183, 17.762], [8.538, 8.212, 21.278], [8.341, 9.574, 12.431], [7.304, 10.136, 19.568], [5.806, 1.214, 21.478], [6.66, 0.964, 15.715], [3.398, 8.953, 15.782], [7.858, 7.925, 16.155], [8.915, 3.037, 16.466], [8.055, 0.729, 17.123], [5.836, 10.017, 18.515], [10.167, 10.102, 15.587], [8.881, 9.815, 14.195], [6.699, 8.475, 17.743], [9.716, 6.121, 14.081], [2.705, 9.369, 11.536], [4.911, 5.673, 12.004], [7.354, 9.449, 15.193], [0.779, 5.898, 15.012], [9.83, 1.526, 16.003], [7.82, 4.365, 16.143], [1.46, 7.892, 17.59], [3.248, 10.052, 13.254], [2.1, 3.396, 16.306], [6.365, 2.971, 15.94], [2.956, 4.5, 15.147], [2.147, 10.171, 16.493], [9.334, 8.055, 17.45], [2.483, 5.723, 12.872], [7.155, 6.512, 19.349]]}, "run_times": ["melt and quench of 2 cells with the learned potential PET-MAD, 64 runs (167 atoms): 2,525 to 5,817 s each on 4 vCPUs (AMD EPYC, Intel Xeon).", "r²SCAN relaxation, 128 runs (167 atoms): 104 to 1,191 s each on 16 vCPUs (AMD EPYC, Intel Xeon).", "HSE06 single point, 4 runs (167 atoms): 773 to 1,158 s each on 16 vCPUs (Intel Xeon)."]}